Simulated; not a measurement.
{"property": "binding energies and charge levels of a defect pair", "host": "orthorhombic Si₂N₂O", "formula": "Si2N2O", "space_group": "Cmc2_1", "defect": "Al on a site of Si next to a vacancy of N", "symbol": "Al_Si–v_N", "method": "The defects' values and the gaps are calculated by DFT, and not measured. The main ones are the hybrid HSE06's, with PBE0's and r²SCAN's beside them where those were obtained. The program is the DFT code, a plane-wave PAW code, at 420 eV, with one mean-value k-point in each supercell. In every functional the cell is held at r²SCAN's lattice, and the host's sites and the distances between them are r²SCAN's. At each charge r²SCAN relaxed many starts in the small cell (sites, bonds made or broken, spins and random moves), and the best of those in the main cell. HSE06 then relaxed the best few at the charges that might be stable, with further starts where a carrier might settle on one atom. PBE0, whose gap is wider, relaxed HSE06's lowest states again. Charged cells have Kumagai and Oba's correction (Phys. Rev. B 89, 195205), by our own code, with the static permittivity. Band edges are the perfect crystal's in the same functional, a hybrid's from a coarse mesh plus r²SCAN's change to a fine one, and they aren't shifted to the measured gap. As a check of the size, r²SCAN's lowest structures were relaxed again in the large cell. There is no spin–orbit coupling, dispersion term or vibrational energy. Each run's spin is collinear and fixed. Open shells with no net spin were tried only on dangling bonds in a covalent crystal, or where some moments had turned over by themselves. Holes on separate anions were mostly tried only with parallel spins, so their net spin is undecided.", "known_error": "Against 60 measured levels of pairs, most of them in Si and none a deep one in an oxide, this method's HSE06 missed by 0.09 eV on average and by at most 0.42, so close levels or spins may be in the wrong order, and 14 of the 60 came out metastable or at or beyond a band's edge. Against 18 measured binding energies HSE06 missed by 0.21 eV on average and by at most 0.74, nearly always binding too strongly. Other functionals' values weren't checked against measurements. Levels in wide-gap oxides and nitrides are probably less sure, since they move with the share of exact exchange. The large cell moved about 95% of r²SCAN's levels and bindings by 0.09 eV or less, though it tends to move a layered host's further. Searching 61 defects again, with three times the random moves, found a lower state in HSE06 for 5 of them, by 0.2 to 0.5 eV, and at 7 of 183 stable charges.", "definitions": "The two parts are nearest neighbours of their kinds of site, and an interstitial lies beside its partner or on an atom beside it. A binding energy is the separate parts' energy less the pair's, so it's positive where they attract. At a fixed charge the parts share it in the cheapest way that their counted states allow, which may leave a hole (h⁺) or an electron (e⁻) to the crystal. At a given Fermi level each has its own stable charge, and electrons come and go at that level. A neutral defect is the lowest of its neutral state and its charged ones with their carriers given to the crystal, at the band's edge or self-trapped. Each charge has the lowest sites, shape and spin that were found for it, so a level may join states on unlike sites. Levels are thermodynamic. Stable charges, structures and unlabelled values are HSE06's. A level at or just beyond an edge is of a localised state, and may lie inside the real gap, above all where HSE06's is too narrow. Another functional's values are for the same charges, from its own valence band, and may lie outside its own gap. They're left out where no such state was obtained in it, or its lowest isn't counted. A state isn't counted if a carrier has over 30% of its weight spread on the far half of the atoms, so shallow, hydrogen-like levels are missing, and such a donor or acceptor shows as charged across the gap. Nor is one in which the host breaks down at an extreme charge, by joining its anions with more holes than the parts bring or by further atoms leaving their sites, though most that have a milder charge's shape do count, as do most pairs with v_O at +2. Such states weren't searched in full. A state's energy is its cell's less the perfect cell's, with its electrons exchanged at the valence band's top and no reservoir for its atoms. Its nearest atoms are in Å from its middle. An atom's moment is the spin in its share of the cell, which can be a neighbour's dangling bond's. A small v is a vacancy.", "notes_with_values_in_HSE06_unless_they_name_another_method": ["Some of these results are doubtful; see the notes after them."], "band_gap_eV": {"HSE06": 6.61, "PBE0": 7.36, "r2SCAN": 5.61}, "binding_energies": {"at_fixed_charge": [{"reaction": "Al_Si(-1) + v_N(+3) → Al_Si–v_N(+2)", "binding_eV": {"HSE06": 2.83, "PBE0": 2.83, "r2SCAN": 2.79, "r2SCAN_in_the_large_cell": 2.84}}, {"reaction": "Al_Si(-1) + v_N(+1) → Al_Si–v_N(0)", "binding_eV": {"HSE06": 1.74, "PBE0": 1.75, "r2SCAN": 1.65, "r2SCAN_in_the_large_cell": 1.67}}, {"reaction": "Al_Si(-1) + v_N(0) → Al_Si–v_N(-1)", "binding_eV": {"HSE06": 0.57, "PBE0": 0.57, "r2SCAN": 0.52, "r2SCAN_in_the_large_cell": 0.52}}, {"reaction": "Al_Si(-1) + v_N(-1) → Al_Si–v_N(-2)", "binding_eV": {"HSE06": -0.57, "PBE0": -0.57, "r2SCAN": -0.62, "r2SCAN_in_the_large_cell": -0.63}}], "by_fermi_level_in_HSE06": [{"fermi_level": "the valence band's top", "reaction": "Al_Si(+1) + v_N(+3) + 2 e⁻ → Al_Si–v_N(+2)", "binding_eV": {"HSE06": 1.99}}, {"fermi_level": "mid-gap", "reaction": "Al_Si(-1) + v_N(0) → Al_Si–v_N(0) + e⁻", "binding_eV": {"HSE06": 1.44}}, {"fermi_level": "the conduction band's bottom", "reaction": "Al_Si(-1) + v_N(-2) → Al_Si–v_N(-2) + e⁻", "binding_eV": {"HSE06": -1.02}}], "between_neutral_defects_in_HSE06": {"binding_eV": {"HSE06": 3.96}, "with_their_carriers_in_the_crystal": []}}, "stable_charges_in_HSE06": [2, 0, -1, -2], "charge_transition_levels": [{"transition": "(+2/0)", "above_valence_band_eV": {"HSE06": 0.96, "PBE0": 1.35, "r2SCAN": 0.22, "r2SCAN_in_the_large_cell": 0.24}, "below_conduction_band_in_HSE06_eV": 5.65}, {"transition": "(0/-1)", "above_valence_band_eV": {"HSE06": 4.18, "PBE0": 4.57, "r2SCAN": 3.46, "r2SCAN_in_the_large_cell": 3.46}, "below_conduction_band_in_HSE06_eV": 2.43}, {"transition": "(-1/-2)", "above_valence_band_eV": {"HSE06": 4.74, "PBE0": 5.14, "r2SCAN": 4.16, "r2SCAN_in_the_large_cell": 4.18}, "below_conduction_band_in_HSE06_eV": 1.86}], "levels_of_metastable_charges_between": [{"transition": "(+2/+1)", "above_valence_band_eV": {"HSE06": 1.36, "r2SCAN": 0.46}, "below_conduction_band_in_HSE06_eV": 5.25}, {"transition": "(+1/0)", "above_valence_band_eV": {"HSE06": 0.57, "r2SCAN": -0.02}, "below_conduction_band_in_HSE06_eV": 6.04}], "parts_alone": {"Al_Si": {"stable_charges_in_HSE06": [1, 0, -1], "charge_transition_levels": [{"transition": "(+1/0)", "above_valence_band_eV": {"HSE06": 0.05, "PBE0": 0.43}, "below_conduction_band_in_HSE06_eV": 6.55}, {"transition": "(0/-1)", "above_valence_band_eV": {"HSE06": 0.78, "PBE0": 1.16, "r2SCAN": 0.36, "r2SCAN_in_the_large_cell": 0.36}, "below_conduction_band_in_HSE06_eV": 5.83}]}, "v_N": {"stable_charges_in_HSE06": [3, 1, 0, -1, -2], "charge_transition_levels": [{"transition": "(+3/+1)", "above_valence_band_eV": {"HSE06": 0.42, "PBE0": 0.81, "r2SCAN": -0.35, "r2SCAN_in_the_large_cell": -0.35}, "below_conduction_band_in_HSE06_eV": 6.19}, {"transition": "(+1/0)", "above_valence_band_eV": {"HSE06": 3.0, "PBE0": 3.39, "r2SCAN": 2.32, "r2SCAN_in_the_large_cell": 2.31}, "below_conduction_band_in_HSE06_eV": 3.61}, {"transition": "(0/-1)", "above_valence_band_eV": {"HSE06": 3.61, "PBE0": 4.0, "r2SCAN": 3.03, "r2SCAN_in_the_large_cell": 3.03}, "below_conduction_band_in_HSE06_eV": 3.0}, {"transition": "(-1/-2)", "above_valence_band_eV": {"HSE06": 6.16, "PBE0": 6.56, "r2SCAN": 5.38, "r2SCAN_in_the_large_cell": 5.4}, "below_conduction_band_in_HSE06_eV": 0.45}], "levels_of_metastable_charges_between": [{"transition": "(+3/+2)", "above_valence_band_eV": {"HSE06": 0.88, "PBE0": 1.27, "r2SCAN": 0.02, "r2SCAN_in_the_large_cell": -0.02}, "below_conduction_band_in_HSE06_eV": 5.73}], "levels_at_or_just_beyond_an_edge_in_HSE06": [{"transition": "(-2/-3)", "above_valence_band_eV": {"HSE06": 6.73, "PBE0": 7.13, "r2SCAN": 6.08, "r2SCAN_in_the_large_cell": 6.12}, "below_conduction_band_in_HSE06_eV": -0.12, "below_conduction_band_in_PBE0_eV": 0.23}]}}, "states": [{"method": "HSE06", "charge": 2, "stable_for_fermi_levels_eV": [0.0, 0.96], "net_spin_μB": 0, "structure": "One Al lies 0.37 Å from a 4-fold site of Si, with 1 O at 1.65 Å and 2 N at 1.76 to 1.78 Å. A 3-fold site of N is empty, 2.09 Å from the Al. Of the host's other atoms, these have drawn together: Si–Si from 2.94 to 2.44 Å, Si–Si from 3.04 to 2.55 Å, N–Si from 3.23 to 2.03 Å and O–Si from 3.34 to 1.91 Å.", "energy_eV": {"HSE06": 484.552}, "of_which_Kumagai_Oba_correction_eV": 0.863, "nearest_atoms": ["Al -0.23 0.11 1.01", "O -1.81 0.52 0.69", "N 0.96 1.34 1.43", "N 0.19 -1.56 1.44", "Si -0.28 -2.47 -2.20", "Si 1.76 1.77 -2.21"], "next_state_found": {"method": "HSE06", "higher_by_eV": {"HSE06": 0.06}, "net_spin_μB": 0, "structure": "One Al lies 0.38 Å from a 4-fold site of Si, with 1 O at 1.65 Å and 2 N at 1.76 to 1.78 Å. A 3-fold site of N is empty, 2.10 Å from the Al. Of the host's other atoms, these have drawn together: Si–Si from 2.94 to 2.44 Å, Si–Si from 3.04 to 2.55 Å, N–Si from 3.23 to 2.04 Å and Si–O from 3.34 to 1.92 Å."}}, {"method": "HSE06", "charge": 1, "stable_for_fermi_levels_eV": null, "net_spin_μB": 1, "structure": "One Al lies 0.77 Å from a 4-fold site of Si, with 1 O at 1.67 Å and 2 N at 1.78 Å. A 3-fold site of N is empty, 2.50 Å from the Al. Its largest moments, in μB, are 0.35 on Si and 0.27 on Si.", "energy_eV": {"HSE06": 485.908}, "of_which_Kumagai_Oba_correction_eV": 0.192}, {"method": "HSE06", "charge": 0, "stable_for_fermi_levels_eV": [0.96, 4.18], "net_spin_μB": 0, "structure": "One Al lies on a 4-fold site of Si, with 1 O at 1.67 Å and 2 N at 1.78 Å. A 3-fold site of N is empty, 2.00 Å from the Al.", "energy_eV": {"HSE06": 486.474}, "of_which_Kumagai_Oba_correction_eV": 0, "nearest_atoms": ["Al -0.23 -0.88 -0.42", "Si -0.05 1.07 1.97", "Si 1.10 2.08 -0.24", "O -1.83 -0.89 0.04", "N 0.92 -1.93 0.45", "N 0.24 -0.48 -2.09"], "next_state_found": {"method": "HSE06", "higher_by_eV": {"HSE06": 0.02}, "net_spin_μB": 0, "structure": "One Al lies on a 4-fold site of Si, with 1 O at 1.69 Å and 2 N at 1.79 to 1.80 Å. A 3-fold site of N is empty, 1.79 Å from the Al."}}, {"method": "HSE06", "charge": -1, "stable_for_fermi_levels_eV": [4.18, 4.74], "net_spin_μB": 1, "structure": "One Al lies on a 4-fold site of Si, with 1 O at 1.73 Å and 2 N at 1.85 to 1.86 Å. A 3-fold site of N is empty, 1.48 Å from the Al. Its largest moments, in μB, are 0.31 on Si, 0.28 on Si and 0.10 on Al.", "energy_eV": {"HSE06": 490.651}, "of_which_Kumagai_Oba_correction_eV": 0.306, "nearest_atoms": ["Al 0.14 0.65 -0.34", "Si -1.02 -1.77 -0.50", "Si 0.24 -0.70 1.99", "O 1.81 1.03 -0.10", "N -0.81 2.07 0.39", "N -0.15 0.67 -2.17"]}, {"method": "HSE06", "charge": -2, "stable_for_fermi_levels_eV": [4.74, 6.61], "net_spin_μB": 0, "structure": "One Al lies 0.41 Å from a 4-fold site of Si, with 1 O at 1.77 Å, 2 N at 1.92 to 1.98 Å and 1 Si at 2.50 Å. A 3-fold site of N is empty, 1.31 Å from the Al.", "energy_eV": {"HSE06": 495.395}, "of_which_Kumagai_Oba_correction_eV": 1.13, "nearest_atoms": ["Al -0.16 -0.06 0.63", "Si 1.07 -1.21 -1.22", "O -1.79 -0.50 1.16", "Si -0.45 1.65 -1.22", "N 0.25 1.44 1.77", "N 0.77 -1.40 1.76"], "next_state_found": {"method": "HSE06", "higher_by_eV": {"HSE06": 0.16}, "net_spin_μB": 0, "structure": "One Al lies 0.41 Å from a 4-fold site of Si, with 1 O at 1.78 Å, 2 N at 1.91 to 1.95 Å and 1 Si at 2.50 Å. A 3-fold site of N is empty, 1.32 Å from the Al."}}, {"method": "HSE06", "charge": -3, "stable_for_fermi_levels_eV": null, "net_spin_μB": 1, "structure": "One Al lies 0.45 Å from a 4-fold site of Si, with 1 O at 1.80 Å, 2 N at 1.95 to 2.01 Å and 2 Si at 2.43 Å. A 3-fold site of N is empty, 1.27 Å from the Al. Its largest moments, in μB, are 0.17 on Al, 0.17 on Si and 0.17 on Si.", "energy_eV": {"HSE06": 502.85}, "of_which_Kumagai_Oba_correction_eV": 2.459}], "search": {"charges_tried": [-4, -3, -2, -1, 0, 1, 2], "r2SCAN_relaxations_in_the_small_cell": 391, "r2SCAN_relaxations_in_the_main_cell": 57, "HSE06_relaxations": 27}, "host_crystal": {"lattice": "relaxed in r²SCAN", "primitive_cell_Å": ["0.0000 0.0000 4.8561", "4.4422 2.7507 0.0000", "-4.4422 2.7507 0.0000"], "atoms_Å": ["Si -2.8714 3.5795 4.8557", "Si 2.8714 1.9219 2.4276", "Si 2.8714 3.5795 4.8557", "Si -2.8714 1.9219 2.4276", "O 0.0000 1.1598 0.2482", "O 0.0000 4.3416 2.6763", "N -2.5025 3.4336 3.1812", "N 2.5025 2.0679 0.7531", "N 2.5025 3.4336 3.1812", "N -2.5025 2.0679 0.7531"], "static_permittivity_in_r2SCAN_xx_yy_zz": [5.3, 6.1, 6.4], "supercells": {"small": {"atoms": 80, "nearest_image_Å": 10.4}, "main": {"atoms": 160, "nearest_image_Å": 13.5, "matrix": [[-2, 2, 1], [-2, -2, -1], [0, -2, 1]], "k_point": [0.23, 0.27, -0.25]}, "large": {"atoms": 320, "nearest_image_Å": 17.2}}}, "notes_on_the_results": {"notes_with_values_in_HSE06_unless_they_name_another_method": ["Al_Si–v_N(+2) is metastable: in r²SCAN the same atoms are 1.20 eV lower as another defect, which isn't counted and wasn't itself searched. There: One O lies on a 3-fold site of N, with 2 Si at 1.63 to 1.78 Å and 1 Al at 1.93 Å. One Al lies on a 4-fold site of Si, with 2 O at 1.69 to 1.93 Å and 2 N at 1.79 to 1.81 Å. A 2-fold site of O is empty, 2.82 Å from the O and 3.42 Å from the Al. Those two atoms are 1.93 Å apart.", "In r²SCAN, at some Fermi levels, the atoms of Al_Si–v_N are lower as another defect of charge +2, which isn't counted. There: One O lies on a 3-fold site of N, with 2 Si at 1.63 to 1.78 Å and 1 Al at 1.93 Å. One Al lies on a 4-fold site of Si, with 2 O at 1.69 to 1.93 Å and 2 N at 1.79 to 1.81 Å. A 2-fold site of O is empty, 2.82 Å from the O and 3.42 Å from the Al. Those two atoms are 1.93 Å apart.", "v_N(+3) is metastable: in r²SCAN the same atoms are 1.28 eV lower as another defect, which isn't counted and wasn't itself searched. There: One O lies on a 3-fold site of N, with 3 Si at 1.65 to 1.90 Å. A 2-fold site of O is empty, 2.71 Å from the O.", "v_N(0) is metastable: in r²SCAN the same atoms are 0.38 eV lower as another defect, which isn't counted and wasn't itself searched. There: One O lies 0.37 Å from a 3-fold site of N, with 2 Si at 1.64 to 1.65 Å. A 2-fold site of O is empty, 3.08 Å from the O. Of the host's other atoms, these have drawn together: Si–Si from 3.14 to 2.43 Å. Its largest moments, in μB, are 0.59 on Si, 0.10 on O and 0.10 on Si.", "In r²SCAN, at some Fermi levels, the atoms of v_N are lower as another defect of charge 0, which isn't counted. There: One O lies 0.37 Å from a 3-fold site of N, with 2 Si at 1.64 to 1.65 Å. A 2-fold site of O is empty, 3.08 Å from the O. Of the host's other atoms, these have drawn together: Si–Si from 3.14 to 2.43 Å. Its largest moments, in μB, are 0.59 on Si, 0.10 on O and 0.10 on Si."]}, "run_times": ["search of many r²SCAN relaxations, four at a time, in the small cell, 11 runs (79 to 80 atoms): 458 to 1,094 s each on 16 vCPUs (AMD EPYC, Intel Xeon).", "r²SCAN relaxation, in the main cell, 63 runs: 28 to 194 s each on 8 vCPUs (AMD EPYC, Intel Xeon).", "HSE06 band edges, in the primitive cell (10 atoms): 25 s on 32 vCPUs (AMD EPYC).", "r²SCAN band edges, in the primitive cell, 2 runs (10 atoms): 5 to 22 s each on 32 vCPUs (AMD EPYC).", "HSE06 relaxation, in the main cell, 28 runs: 5 to 13 s each on one H100.", "r²SCAN relaxation, in the large cell, 5 runs: 4 to 8 s each on one H100.", "PBE0 relaxation, in the main cell, 5 runs: 5 to 7 s each on one H100.", "PBE0 band edges, in the primitive cell (10 atoms): 18 s on 32 vCPUs (AMD EPYC)."]}